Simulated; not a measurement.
{"formula": "C5H4N2O5Pb", "space_group": "P2_1/c", "property": "relaxed structure and formation energy", "method": {"name": "r²SCAN+rVV10", "program": "dft", "known_error": "On molecular and organic crystals with hydrogen in our tests, none with a Hubbard U, it put 14 formation energies 0.1 eV per atom below their measured enthalpies, and made volumes 5% too small, on average. Its competing phases and elements may have used any of our builds. Put on one zero, their energies agreed within 0.13 meV per atom in nine of ten, but about one magnetic run in fifty ended in another state."}, "notes": ["The values with spin–orbit coupling rest on a further run, with no atom moved. All the others leave it out. In our tests on four compounds of Pb, formation energies lay 0.12 eV per atom below measured enthalpies on average without the coupling, and 0.03 below with it.", "The hull is built from a list of measured and predicted phases of these elements, in the same method. Most of those were relaxed by a learned potential and then loosely by DFT, which in a few left the potential's cell as it was.", "Without spin–orbit coupling, which lowers free atoms of Tl, Pb, Bi and Po, the cohesive energy is too high.", "The formation energy leaves out zero-point energy, which matters with so much hydrogen, and in our tests those of compounds rich in N–H bonds lay 0.06 to 0.19 eV per atom below their measured enthalpies.", "An organic compound can lie far above the hull and still keep, since its bonds change only over high barriers.", "The groups are judged by their atoms' distances, and leave out bonds to metals.", "A label such as C1 counts that element's sites, in the structure's order.", "The formation energy is relative to fcc Pb, graphite, O₂ molecules, N₂ molecules and H₂ molecules.", "Our list of phases has no other structure of this formula, so none was compared.", "The gap in r²SCAN+rVV10 is typically 20 to 30% too narrow, by our tests."], "structure": {"cell": {"a": 6.974, "b": 15.581, "c": 6.724, "beta": 100.23}, "sites": [["Pb", "4e", 0.231, 0.0763, 0.4822], ["C", "4e", 0.2472, 0.2179, 0.1118], ["C", "4e", 0.3291, 0.6158, 0.1889], ["C", "4e", 0.3416, 0.6529, 0.6977], ["C", "4e", 0.3909, 0.7074, 0.2078], ["C", "4e", 0.4383, 0.2503, 0.2135], ["O", "4e", 0.0483, 0.057, 0.7926], ["O", "4e", 0.1316, 0.2278, 0.5138], ["O", "4e", 0.1567, 0.6019, 0.2107], ["O", "4e", 0.2097, 0.1394, 0.1232], ["O", "4e", 0.4466, 0.5588, 0.1512], ["N", "4e", 0.2545, 0.7294, 0.6557], ["N", "4e", 0.473, 0.163, 0.7205], ["H", "4e", 0.1028, 0.0885, 0.9178], ["H", "4e", 0.0998, -0.0016, 0.8082], ["H", "4e", 0.1094, 0.7405, 0.5934], ["H", "4e", 0.265, 0.5928, 0.6692]], "relaxed_in": "r²SCAN+rVV10", "before_relaxation": {"source": "a measured one from the Crystallography Open Database", "space_group": "P2_1/c", "cell": {"a": 7.03, "b": 15.707, "c": 6.968, "beta": 101.77}, "sites": [["Pb", "4e", 0.2343, 0.0787, 0.4868], ["C", "4e", 0.2436, 0.2177, 0.1183], ["C", "4e", 0.3345, 0.6144, 0.1756], ["C", "4e", 0.3387, 0.657, 0.6992], ["C", "4e", 0.3932, 0.7054, 0.2018], ["C", "4e", 0.4389, 0.2484, 0.2167], ["O", "4e", 0.0588, 0.056, 0.7998], ["O", "4e", 0.1336, 0.2283, 0.5158], ["O", "4e", 0.1632, 0.5984, 0.1841], ["O", "4e", 0.1989, 0.1415, 0.1365], ["O", "4e", 0.4554, 0.5592, 0.1435], ["N", "4e", 0.2548, 0.7321, 0.6514], ["N", "4e", 0.4751, 0.1654, 0.7179], ["H", "4e", 0.097, 0.084, 0.906], ["H", "4e", 0.111, 0.0068, 0.813], ["H", "4e", 0.1347, 0.7402, 0.5982], ["H", "4e", 0.2746, 0.605, 0.6772]]}}, "values": {"formation_energy_eV_per_atom": -0.734, "energy_above_hull_meV_per_atom": 121, "cohesive_energy_eV_per_atom": 5.14, "band_gap_eV": 3.57, "gap_is_direct": true, "least_direct_gap_eV": 3.57, "density_g_per_cm3": 3.5, "volume_Å3_per_atom": 10.57, "magnetic_order": "none", "formation_energy_with_spin_orbit_eV_per_atom": -0.714, "band_gap_with_spin_orbit_eV": 3.54, "least_direct_gap_with_spin_orbit_eV": 3.54, "covalent_groups_of_non_metals_per_formula_unit": {"C5H2N2O4": 1, "H2O": 1}, "dimensions_of_bonding": 3, "is_polar": false, "nearest_neighbours_Å": {"O–H": 0.98, "N–H": 1.04, "C–H": 1.08, "C–O": 1.26, "C–N": 1.32, "Pb–O": 2.48}, "neighbours": {"Pb": "6 O at 2.48 to 2.81 Å and 1 N at 2.51 Å [2 more O at 3.20 to 3.26 Å]", "C1 and C2": "2 O at 1.26 to 1.27 Å (124 to 125° apart) and 1 C at 1.47 to 1.49 Å", "C3": "1 H at 1.08 Å and 2 N at 1.32 and 1.35 Å (N–C–N 111°)", "C4 and C5": "1 N at 1.37 Å and 2 C at 1.39 to 1.49 Å", "O1": "2 H at 0.98 and 0.99 Å (107° apart) and 1 Pb at 2.65 Å", "O2 and O4": "1 C at 1.26 to 1.27 Å and 1 Pb at 2.48 to 2.59 Å (C–O–Pb 117 to 121°)", "O3": "1 C at 1.26 Å and 1 Pb at 2.81 Å (C–O–Pb 146°)", "O5": "1 C at 1.26 Å and 2 Pb at 2.58 and 2.72 Å", "N1": "1 H at 1.04 Å and 2 C at 1.35 and 1.37 Å (C–N–C 108°)", "N2": "2 C at 1.32 and 1.37 Å (107° apart) and 1 Pb at 2.51 Å", "H1": "1 O at 0.99 Å, facing 1 O at 1.65 Å (O–H···O 176°)", "H2": "1 O at 0.98 Å, facing 1 O at 1.77 Å (O–H···O 152°)", "H3": "1 N at 1.04 Å, facing 1 O at 1.78 Å (N–H···O 173°)", "H4": "1 C at 1.08 Å"}, "lowest_mixture_of_other_formulas": [{"formula": "PbCO3", "space_group": "Pnma", "share_of_atoms": 0.294, "formation_energy_eV_per_atom": -1.531, "structure_is_from": "the Materials Project"}, {"formula": "NH4HCO3", "space_group": "Pccn", "share_of_atoms": 0.294, "formation_energy_eV_per_atom": -0.965, "structure_is_from": "the Materials Project"}, {"formula": "C", "share_of_atoms": 0.191}, {"formula": "NH4CH2O2N", "space_group": "Ibam", "share_of_atoms": 0.162, "formation_energy_eV_per_atom": -0.731, "structure_is_from": "the Materials Project"}, {"formula": "N2", "space_group": "P4_2/mnm", "share_of_atoms": 0.059, "formation_energy_eV_per_atom": -0.047, "structure_is_from": "the Materials Project"}], "energy_above_that_mixture_meV_per_atom": 121}, "measured": ["Measured at 295 K: a = 7.030 Å, b = 15.707 Å, c = 6.968 Å and β = 101.77° (Zhang et al., Acta Crystallographica C, 2006; COD 2015677). The relaxed volume is 4.5% smaller. In the measured cell, the relaxed fractional coordinates put every atom within 0.21 Å of its measured place.", "Measured: volume 10.29 Å³/atom (273 K, diffraction).", "Measured: volume 11.08 Å³/atom (295 K, diffraction)."], "notes_on_the_results": {"notes": ["DFT reaches this structure both by itself and after a learned potential has taken the relaxation's first steps. No distortion of lower symmetry was looked for, except any that an order of spins or orbitals brings, so the crystal may be unstable against one.", "Through its 6 O and 1 N, Pb shares an edge with 1 Pb. That count leaves out C.", "No moments survive from a start with parallel spins.", "The band gap is direct, at Γ."]}, "run_times": {"relaxation_and_ground_state": ["The learned potential PET-MAD, first guess at the structure, which DFT may not use (68 atoms): 35 s on 4 vCPUs (AMD EPYC).", "r²SCAN+rVV10 single point, 3 runs (68 atoms): from 10 s (12 k-points) to 21 s (16 k-points, spin-polarised) on 16 vCPUs (AMD EPYC), summing to 50 s.", "r²SCAN+rVV10 relaxation, 4 runs (68 atoms): from 22 s (12 k-points, 7 steps) to 44 s (20 k-points, 15 steps) on 16 vCPUs, summing to 1.9 min.", "r²SCAN+rVV10 single point with band energies, 2 runs (68 atoms, 16 k-points): 11 s (bands at 5 k-points) and 30 s (bands at 46 k-points) on 16 vCPUs.", "r²SCAN+rVV10+SOC single point with band energies (68 atoms, 12 k-points, bands at 14 k-points): 49 s on 16 vCPUs (AMD EPYC).", "Together these used 70 vCPU-minutes."]}}